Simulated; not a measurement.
{"formula": "CaLa2TiO6", "space_group": "P2_1/c", "property": "lattice thermal conductivity", "of": {"temperature_K": 600}, "method": {"name": "the phonons' Boltzmann equation with three-phonon, four-phonon and isotope scattering, and wave-like tunnelling between branches, on forces from r²SCAN", "program": "The DFT code, phono3py 4.13 and FourPhonon 1.3, with our own scripts for the force constants", "known_error": "In our tests near 300 K, some in PBEsol, crystals that were too anharmonic for this method or had imaginary modes came out at 0.3 to 4 times the measured value."}, "notes": ["The crystal is taken as perfectly ordered, and any mixing of its elements on one kind of site, as in a solid solution, would usually lower the conductivity, and greatly if their masses differ widely.", "Wavevectors q are in the reciprocal axes of the conventional cell.", "The remaining notes are on the crystal's structure and ground state.", "In a wide-gap oxide of Ti, V, Nb, Ta, Mo or W, the gap in r²SCAN is typically 0 to 15% below the measured edge of absorption, by our tests."], "caution": "Some of these results are doubtful; see the notes after them.", "values": {"conductivity_W_per_m_K": null}, "structure": {"cell": {"a": 5.677, "b": 5.876, "c": 9.906, "beta": 124.73}, "sites": [["Ca", "2a", 0, 0, 0], ["La", "4e", 0.2616, 0.0514, 0.7481], ["Ti", "2d", 0.5, 0, 0.5], ["O", "4e", 0.164, 0.0421, 0.2707], ["O", "4e", 0.2713, 0.6818, 0.0517], ["O", "4e", 0.3837, 0.2202, 0.0619]], "relaxed_in": "r²SCAN", "starting_structure": "a calculated one from the Alexandria database"}, "ground_state": {"method": "r²SCAN", "program": "dft", "energy_above_hull_meV_per_atom": 6, "magnetic_order": "none"}, "notes_on_the_results": {"notes": ["The conductivity isn't settled, since at 600 K the calculated widths of its phonons are on average 8.7% of their frequencies, and we trust this perturbation theory only up to 8%. The fitted force constants give no imaginary phonon.", "The solution itself came to 1.75 W/(m K), as a mean over directions. That and the figures below may be far off, and count as no values. In our tests, crystals that were too anharmonic mostly came out at 0.4 to 0.9 times their measured conductivities, but CuI at 4 times. The force constants were fitted to the forces in 70 randomly displaced supercells, with Born charges found by perturbation theory with r²SCAN.", "By direction, the solution came to 1.91 W/(m K) along a, 1.59 along b and 1.87 along c, and its principal values are 1.59, 1.72 and 1.93. The lowest lies along b.", "The heat capacity is 2.89 MJ/(m³ K). In displacements as large as classical thermal motion's, the cubic forces are 20% of the harmonic ones. The strongest bonds set that figure, which says little of a loosely held atom. Over all the modes, most of which carry little heat, the phonons' widths are on average 8.7% of their frequencies. Four-phonon collisions make 16% of the scattering of those that carry the heat.", "Half of the heat is carried by phonons below 51 cm⁻¹, and nine tenths below 243, in a spectrum that reaches 677. Half is carried by free paths of over 17 nm, in modes that hold 0.31% of the heat capacity. Half is carried by phonons that are faster than 3.0 km/s, and half by those that live longer than 4.2 ps. These medians follow whichever modes still carry the heat, so more scattering can raise them.", "By frequency, in steps of 50 cm⁻¹ from zero, the shares of the heat are 42, 36, 6, 2, 3, 3 and 2%, with 5% above 350. By branch, counted from the lowest at each wavevector, the first 6 carry 23, 25, 27, 1, 1 and 1%, and the other 54 together 22%.", "These are the 8 modes with the largest shares of the heat on this mesh of 315 wavevectors, each with its number of equivalent wavevectors, its frequency, speed and lifetime, and their joint share: branch 3 at q = (1/9, 0, −1/5), ×2, 49 cm⁻¹, 6.2 km/s, 9.4 ps, 5.6%; branch 3 at q = (1/9, 0, 0), ×2, 50 cm⁻¹, 6.0 km/s, 8.7 ps, 5.0%; branch 3 at q = (0, 0, 1/5), ×2, 51 cm⁻¹, 5.8 km/s, 6.8 ps, 3.7%; branch 3 at q = (1/9, 1/7, −1/5), ×4, 67 cm⁻¹, 5.3 km/s, 4.2 ps, 3.4%; branch 3 at q = (0, 1/7, 0), ×2, 49 cm⁻¹, 5.4 km/s, 6.0 ps, 3.2%; branch 2 at q = (1/9, 0, −1/5), ×2, 28 cm⁻¹, 3.5 km/s, 16 ps, 2.9%; branch 1 at q = (0, 0, 1/5), ×2, 28 cm⁻¹, 3.4 km/s, 13 ps, 2.5%; branch 2 at q = (1/9, 1/7, −1/5), ×4, 41 cm⁻¹, 3.4 km/s, 6.8 ps, 2.3%. The modes nearest Γ also stand for the longer waves that the mesh misses, so their shares, and those of the lowest frequencies, depend on the mesh. The four-phonon rates are sampled at random, so the lifetime and share of a mode that is scattered mostly that way can be far off.", "It would be 13% higher without four-phonon scattering, the same with one isotope of each element, and the same by relaxation times, which treat every collision as resisting the flow. Tunnelling between modes gives 40% of it, or 0.69 W/(m K), which is left out of the shares of the heat above. Our own correction for the longest sound waves, which phono3py's mesh samples poorly, gives 13% of the conductivity. In grains of 100 nm, whose walls scatter every phonon, it is 1.55 W/(m K), or 89% as much. That includes 0.70 W/(m K) of tunnelling, which was calculated again with the walls' scattering added to the modes' widths. Of the heat in those grains, tunnelling aside, half is carried below 56 cm⁻¹ and nine tenths below 273, and the lowest three branches carry 70%. With tunnelling, the conductivity within such a grain is 1.66 W/(m K) along a, 1.44 along b and 1.63 along c. Tunnelling isn't calculated again for the mean values without four-phonon scattering and with one isotope of each element, but is held at 0.69 W/(m K).", "By the fitted force constants, the lowest optical mode at Γ is 84 cm⁻¹, moving the atoms mostly along c, with 83% of its kinetic energy on La; and the lowest mode of the waves that double the cell, at q = (0, 0, 1/2), is 62 cm⁻¹, moving the atoms mostly along a, with 68% of its kinetic energy on La and 20% on O. A mode can be low because its atoms are heavy, so these shares needn't show which atom is held most loosely.", "At 600 K its phonons are strongly damped. Heat then also shifts their frequencies, which is left out, and can change the value by a third or more.", "A separate calculation of its harmonic spectrum, by frozen waves, found no imaginary mode at its own wavevectors."]}, "run_times": {"this_property": ["Drawing of randomly displaced supercells: 2 s on 4 vCPUs (AMD EPYC).", "r²SCAN single point, 74 runs: from 10 s (60 atoms, 6 k-points) to 37 s (100 atoms, 9 k-points) on 16 vCPUs (AMD EPYC), summing to 22 min.", "r²SCAN DFPT permittivity and Born charges with their ground state (20 atoms, 36 k-points, further k-points of its own for the field's response): 19 s on 16 vCPUs (AMD EPYC).", "phono3py and FourPhonon, phonon Boltzmann transport with three-phonon scattering and randomly sampled four-phonon processes, after a fit of force constants to given forces (20 atoms, 315 three-phonon q-points): 4.9 min on 16 vCPUs (AMD EPYC).", "Together these used 7.3 vCPU-hours."]}}